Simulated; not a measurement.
{"formula": "BiIrS", "space_group": "P2_13", "property": "surface energy and band edges", "of": {"face": "(1 0 0)", "termination": "BiS, with Ir at 0.63 Å beneath it as cut"}, "method": {"name": "r²SCAN on a slab, with HSE06 for the band edges that are marked so", "program": "dft", "known_error": "In our tests on ten faces, ionisation energies were on average 0.4 eV off in HSE06 and 0.8 in r²SCAN, and up to 1.1 and 1.7 too low (MgO), and seven faces' affinities 0.3 and 0.4 eV off on average, and up to 0.9 and 1.2; the surface energy is untested."}, "notes": ["The band edges are the crystal's own, and leave out the face's states in the gap.", "The cut breaks 5.2 Bi–Ir (2.69 Å) and 5.2 Ir–S (2.46 Å) bonds per nm², for the two new faces together.", "The slab is bare and stoichiometric. A learned potential (PET-OMat) chose its cut and starting positions, from which r²SCAN relaxed it, with its middle held. A reconstruction may have been missed.", "The remaining notes are on the crystal's structure and ground state.", "Without spin–orbit coupling, the gap in r²SCAN of a compound of Pb, Bi or Po can be far wider than the real one, as it is in PbTe and Bi₂Te₃.", "With spin–orbit coupling a gap in r²SCAN is usually too narrow, so it needn't be nearer the real one than the gap without."], "structure": {"cell": {"a": 6.185}, "sites": [["Bi", "4a", 0.3711, 0.3711, 0.3711], ["Ir", "4a", 0.0217, 0.0217, 0.0217], ["S", "4a", 0.6175, 0.6175, 0.6175]], "relaxed_in": "r²SCAN", "starting_structure": "a calculated one from the Materials Project", "slab": {"atoms": 36, "thickness_A": 18.6, "surface_cell": {"a": 6.18, "b": 6.18, "gamma": 90.0}}}, "values": {"surface_energy_J_per_m2": 0.99, "ionisation_energy_eV": 5.01, "electron_affinity_eV": 4.05, "ionisation_energy_hse06_eV": 5.22, "electron_affinity_hse06_eV": 3.81, "gap_at_face_eV": 0.42, "filled_surface_states_above_valence_top_eV": 0.26, "empty_surface_states_below_conduction_bottom_eV": 0.27, "tensile_surface_stress_averaged_over_directions_N_per_m": 0.1, "outer_atoms_move_out_from_slab_middle_A": {"S": -0.16, "Bi": 0.09}}, "ground_state": {"method": "r²SCAN", "program": "dft", "energy_above_hull_meV_per_atom": 0, "magnetic_order": "none"}, "notes_on_the_results": {"notes": ["The band edges in HSE06 rest on its gap for the crystal, of 1.41 eV. In our tests on eight semiconductors of Ru or Ir, HSE06's gaps were 0.3 eV wider than measured on average, and r²SCAN's were the nearer in six.", "The values leave out spin–orbit coupling, which takes the crystal's gap from 0.96 to 0.78 eV, and can move both band edges."]}, "run_times": {"this_property": ["The learned potential PET-OMat, first guess at the structure, which DFT may not use (12 atoms): 14 s on 4 vCPUs (AMD EPYC).", "The learned potential PET-OMat, screening and relaxations of candidate slabs, 3 runs (at most 128 atoms): from 35 s (1 face) to 3.1 min (7 faces) on 16 vCPUs, summing to 4.7 min.", "r²SCAN relaxation in a fixed cell, 7 runs (cell with vacuum): from 22 s (24 atoms, 9 k-points, 5 steps) to 4.5 min (144 atoms, 4 k-points, 6 steps) on 16 vCPUs (AMD EPYC), summing to 14 min.", "r²SCAN single point, 9 runs: from 21 s (24 atoms, 25 k-points, cell with vacuum) to 3.3 min (60 atoms, 63 k-points, cell with vacuum) on 16 vCPUs (AMD EPYC), summing to 12 min.", "r²SCAN single point, 2 runs: 26 s (12 atoms, 150 k-points) and 27 s (24 atoms, 9 k-points, cell with vacuum) on 4 vCPUs (AMD EPYC).", "r²SCAN single point with band energies, 3 runs (cell with vacuum): from 48 s (36 atoms, 25 k-points, bands at 16 k-points) to 13 min (144 atoms, 9 k-points, bands at 12 k-points) on 16 vCPUs (AMD EPYC), summing to 17 min.", "r²SCAN single point with band energies, 2 runs (12 atoms, bands at 1 k-point): 11 s (54 k-points) and 11 s (32 k-points) on 4 vCPUs (AMD EPYC).", "HSE06 single point with band energies (12 atoms, 54 k-points, bands at 4 k-points): 43 s on 16 vCPUs (AMD EPYC).", "HSE06 single point, 2 runs (cell with vacuum): 5.2 min (24 atoms, 9 k-points) and 30 min (36 atoms, 12 k-points) on 16 vCPUs (AMD EPYC).", "Together these used 23 vCPU-hours.", "These runs were for 3 cuts of its faces together."]}}